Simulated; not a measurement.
{"formula": "K2Si4O9", "space_group": "P6_3/m", "property": "relaxed structure and ground state", "method": {"name": "PBEsol", "program": "dft", "in_general": "The crystal is relaxed with density functional theory in a plane-wave PAW code, using PBEsol, a GGA functional, with spin. DFT starts from a learned potential's guess (PET-MAD or PET-OMat) where that lies near the starting structure, and from the starting structure too where the guess goes far. A few collinear magnetic orders are tried wherever a moment survives, and the relaxation keeps the starting symmetry unless such an order lowers it. All this is at 0 K, for perfectly ordered crystals, without zero-point energy, spin–orbit coupling, a Hubbard U or long-range dispersion forces."}, "structure": {"cell": {"a": 6.614, "c": 9.567}, "sites": [["K", "4f", "1/3", "2/3", 0.0566], ["Si", "2b", 0, 0, 0], ["Si", "6h", 0.3645, 0.1301, 0.25], ["O", "6h", 0.4892, 0.4178, 0.25], ["O", "12i", 0.019, 0.7875, 0.6056]], "relaxed_in": "PBEsol", "starting_structure": "a measured one from the Crystallography Open Database", "before_relaxation": {"space_group": "P6_3/m", "cell": {"a": 6.612, "c": 9.51}, "sites": [["K", "4f", "1/3", "2/3", 0.0578], ["Si", "2b", 0, 0, 0], ["Si", "6h", 0.3653, 0.1319, 0.25], ["O", "6h", 0.4915, 0.4181, 0.25], ["O", "12i", 0.023, 0.7909, 0.6061]]}}, "values": {"volume_Å3_per_atom": 12.08, "density_g_per_cm3": 3.07, "formation_energy_eV_per_atom": -2.71, "band_gap_eV": 4.72, "least_direct_gap_eV": 5.03, "magnetic_order": "none"}, "measured": ["Measured at an unlisted temperature: a = 6.612 Å and c = 9.510 Å (Swanson and Prewitt, American Mineralogist 68, 581, 1983; COD 9000877). That crystal was made under high pressure. The relaxed volume is 0.7% larger. In the measured cell, the relaxed fractional coordinates put every atom within 0.03 Å of its measured place."], "notes_on_the_results": {"notes": ["Relaxed K₂Si₄O₉: space group P6_3/m, 30 atoms in the primitive cell, 12.08 Å³ per atom, 3.07 g/cm³", "Neighbours: K has 12 O at 2.77 to 3.31 Å. Si1 has 6 O at 1.79 Å [SiO₆ octahedron]. Si2 has 4 O (2 at 1.60, 1 at 1.65 and 1 at 1.67 Å) [SiO₄ tetrahedron, angles 103 to 119°]. O1 has 2 Si at 1.65 and 1.67 Å (134° apart) and 4 K (2 at 2.98 and 2 at 3.31 Å). O2 has 2 Si at 1.60 and 1.79 Å (141° apart) and 2 K at 2.77 and 3.01 Å. The shortest Si–Si distance is 3.06 Å, K–Si 3.42 Å and K–K 3.70 Å.", "Formation energy: −2.710 eV per atom, from bcc K (space group Im-3m), Si (space group Fd-3m) and O₂ molecules.", "Magnetism: no moments survive from a start with parallel spins.", "Band gap (PBEsol): 4.72 eV, indirect, from M to Γ. The least direct gap is 5.03 eV, at Γ."]}, "run_times": {"this_calculation": ["The learned potential PET-MAD, first guess at the structure, which DFT may not use (30 atoms): 11 s on 4 vCPUs (AMD EPYC).", "PBEsol single point, 2 runs (30 atoms): 12 s (48 k-points, spin-polarised) and 12 s (144 k-points) on 4 vCPUs (AMD EPYC).", "PBEsol relaxation (30 atoms, 48 k-points, 6 steps): 5 s on 16 vCPUs (AMD EPYC).", "PBEsol single point with band energies (30 atoms, 48 k-points, bands at 59 k-points): 7 s on 16 vCPUs (AMD EPYC).", "PBEsol single point with band energies (30 atoms, 48 k-points, bands at 24 k-points): 10 s on 4 vCPUs (AMD EPYC).", "Together these used 6.2 vCPU-minutes."]}}